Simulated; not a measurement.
{"title": "Cl* + H* → HCl(g), at the two atoms of one dimer (Si–Cl and Si–H) on Si(001)-2×1, with one P atom in the nearest like top site that isn't bonded to the site", "sort": "recombinative desorption", "process": "epitaxy on Si from the vapour, or its doping, pretreatment or contamination", "equation": "Cl* + H* → HCl(g)", "surface": "Si(001)-2×1, with one P atom in the nearest like top site that isn't bonded to the site: rows of dimers, eight to a cell. It is clean but for the reacting site. The site is the two atoms of one dimer (Si and Si), of which the first bears Cl and the second H. In the equation, * marks a group on the surface.", "series": [{"series": "recombinative desorption, as a guest atom changes (reaction: Cl* + H* → HCl(g); crystal: Si; face: (001)-2×1; cover of the other sites: none; at the two atoms of one dimer (Si–Cl and Si–H))", "what_changes": "a guest atom", "here": "with one P atom in the nearest like top site that isn't bonded to the site"}, {"series": "recombinative desorption, as the reaction changes (crystal: Si; face: (001)-2×1; cover of the other sites: none; site: the two atoms of one dimer; a guest atom: with one P atom in the nearest like top site that isn't bonded to the site)", "what_changes": "the reaction", "here": "Cl* + H* → HCl(g), at the two atoms of one dimer (Si–Cl and Si–H)"}, {"series": "recombinative desorption, as the cover of the other sites changes (reaction: Cl* + H* → HCl(g); crystal: Si; face: (001)-2×1; a guest atom: with one P atom in the nearest like top site that isn't bonded to the site; at the two atoms of one dimer (Si–Cl and Si–H))", "what_changes": "the cover of the other sites", "here": "none"}, {"series": "recombinative desorption, as the site changes (reaction: Cl* + H* → HCl(g); crystal: Si; face: (001)-2×1; cover of the other sites: none; a guest atom: with one P atom in the nearest like top site that isn't bonded to the site)", "what_changes": "the site", "here": "at the two atoms of one dimer (Si–Cl and Si–H)"}], "method": {"slab": "The slab has 7 atomic layers, and was built at the bulk's r²SCAN+rVV10 lattice constants. Its lowest two layers are held, as is the underside's ending of H. The top's reconstruction and cover were chosen, and weren't tested against others. For this record DFT relaxed all but the 64 held atoms of the slab's 146 (Si₁₁₁PH₃₃Cl), in a periodic cell of 15.37 by 15.37 Å at 90° (2.36 nm²) that is 25 Å high.", "dft": "Plane-wave PAW DFT in our DFT code, with a cutoff of 510 eV (around which the plane waves fade out), the single k-point (0.25, 0.25), Gaussian smearing of 0.02 eV and a dipole correction. Each gas is one molecule in a box, at the same cutoff. Structures were converged on r²SCAN+rVV10's own forces, to 0.03 eV/Å unless a doubt says otherwise, by our optimiser, in which a learned potential only chooses the next point. Each energy is then a single point with a search for lower electronic states, magnetic ones included. The values in HSE06-D3(BJ), rev-vdW-DF2 and RPBE are such single points on r²SCAN+rVV10's structures, and not those methods' own minima or saddles. RPBE has no dispersion term, so can put a state that dispersion binds, as it does a large adsorbed molecule, far too high.", "search": "Paths were searched with the potential PET-MAD (PET-MAD-S 1.6, learned from r²SCAN without spin), with D3(BJ) added. From 3 choices of reacting atoms it relaxed 95 poses with the bonds half made, tried to climb from 3 of them to saddles, and drove the bonds from 10 other starts, and found 7 paths, repeats included. 2 of the lowest paths were then tried in DFT. The record gives one that runs downhill from the gas if there is one, and otherwise the lowest, preferring those without side reactions. A lower path, or another reaction altogether, may exist.", "zero_point_terms": "They are harmonic, from the vibrations of 8 atoms at and around the reacting bonds, with all the others held. Each is for r²SCAN+rVV10's own states, and needn't suit a method whose value is between others.", "warnings": "The optimiser's points go through the program's interface for dynamics, which can warn of a trajectory's energy whenever the search jumps to an unrelated structure. A real change of electronic state at a given structure shows against its single point, and is then listed as a doubt."}, "known_errors": ["This sort of step missed our check against measurements. Against 6 measured barriers to the desorption of H₂ from Si, Ge and diamond, and of HCl and HBr from Ge, with zero-point terms added and the lowest of our mechanisms for each, r²SCAN+rVV10 was off by 0.33 eV on average (15% of their mean size), and too high in 4. On the same structures the error was 0.34 eV (15%) in HSE06-D3(BJ), 0.43 eV (19%) in rev-vdW-DF2, 0.49 eV (21%) in RPBE. Of 8 differences over 0.3 eV between those cases, r²SCAN+rVV10 had the right sign in 8, and was off by 0.63 eV (39%) on average. Most of the references rest on desorption peaks with an assumed prefactor, and are uncertain by about 15%. The largest misses, on diamond, are each for one mechanism. ", "In 94 random steps of this kind, a second search with two to four times the tries found a path more than 0.1 eV lower, or one with no barrier, in 6, where barriers averaged 1.0 eV. Six slower ones hadn't ended, and neither search can find a mechanism that wasn't among its routes.", "On our structures, mostly of non-metals, VASP's single points repeated 133 of r²SCAN+rVV10's barriers to 0.008 eV on average (1% of their mean size), and 159 reaction energies to 0.012 eV (1%). A finer k-mesh moved such values by under 0.01 eV on average (under 1%), and by 0.17 eV at most.", "Energies are electronic ones, extrapolated to no smearing, with no zero-point, thermal or entropy terms and no spin–orbit coupling. They hold for this slab and coverage, and the slab's size wasn't varied for this case."], "reacting_bonds": {"site_and_mechanism": "the two groups join and leave", "bonds_to_form": ["Cl146–H145"], "bonds_to_break": ["Si12–H145"], "pairs_that_the_search_drew_together": ["Si12–Cl146"], "bonds_free_to_break_or_stay": ["Si11–Cl146"]}, "outcome": "No saddle was found. The atoms were dragged into the product's bonding, and fell out of it when they were let go. So as far as it was followed, the step needs only the rise to the products apart. The rest of the way to the gas wasn't calculated.", "values": [{"quantity": "rise with no saddle", "definition": "The energy of the products apart less that of the surface before the step. r²SCAN+rVV10 found no saddle on the way. The other methods didn't test for one.", "eV": {"r²SCAN+rVV10": 2.95, "HSE06-D3(BJ)": 2.88, "rev-vdW-DF2": 2.69, "RPBE": 2.38}, "agreement": "The slab's 3 methods with dispersion span 0.26 eV, or 9% of r²SCAN+rVV10's value.", "zero_point_term_to_add_eV": {"r²SCAN+rVV10": -0.08}}, {"quantity": "reaction energy", "definition": "The energy of the products apart less that of the surface before the step. It's negative where the step releases energy. The surface after is the lowest of 3 relaxed forms.", "eV": {"r²SCAN+rVV10": 2.95, "HSE06-D3(BJ)": 2.88, "rev-vdW-DF2": 2.69, "RPBE": 2.38}, "agreement": "The slab's 3 methods with dispersion agree on the sign, and span 0.26 eV, or 9% of r²SCAN+rVV10's value. RPBE, without dispersion, has the same sign as r²SCAN+rVV10.", "zero_point_term_to_add_eV": {"r²SCAN+rVV10": -0.08}}], "notes": ["HSE06-D3(BJ)'s values are less sure, since the program warned of the surface before the step and the surface after the step (dispersion reference change)."], "states": {"about": "All of these are r²SCAN+rVV10's, unless a key names another method. An atom's number is its place in the cell, and a bonded neighbour is any atom within about 1.3 times the sum of the covalent radii, which at a saddle can be a mere contact. Energies count from the surface before the step, with any arriving gas far away. Stiff vibrations are the harmonic ones above 1300 cm⁻¹, of the atoms around the reacting bonds alone. Bader's charges are left out where their basins were doubtful, and on a slab with covalent bonds between like atoms, where their signs can mislead. Löwdin's are on another scale, and are too positive by the electrons that their orbitals miss, as their mean shows. Atoms' moments are Hirshfeld's. A slab's gap and edges are those of the whole thin slab at its k-points, surface states and underside included, so they aren't the material's own. Those points omit Γ, so they can overstate even the slab's gap, and serve only to compare states. Where a molecule has no bound empty level, its LUMO is a state of its box. The dipole is the whole cell's, and is positive where its positive end is on top.", "in_order": [{"state": "the surface before the step", "is": "a minimum", "energy_eV": 0.0, "lengths_Å": {"Cl146–H145": 3.73, "Si12–H145": 1.49, "Si12–Cl146": 3.72, "Si11–Cl146": 2.08}, "stiff_vibrations_per_cm": [2171], "bonded_neighbours_Å": {"Si11": "Cl146 2.08, Si27 2.37, Si23 2.38, Si12 2.41", "Si12": "H145 1.49, Si24 2.35, Si28 2.36, Si11 2.41", "H145": "Si12 1.49", "Cl146": "Si11 2.08"}, "loewdin_charges_e": {"Si11": 0.38, "Si12": 0.15, "H145": -0.03, "Cl146": -0.23, "mean of all atoms": 0.04}, "moments_muB": {"cell": 1.0, "Si8": 0.57}, "gap_eV": {"r²SCAN+rVV10": 0.62, "HSE06-D3(BJ)": 0.99}, "band_edges_from_the_vacuum_eV": {"r²SCAN+rVV10": {"highest_filled": -5.38, "lowest_empty": -4.76}, "HSE06-D3(BJ)": {"highest_filled": -5.55, "lowest_empty": -4.56}}, "dipole_e_Å": -0.4}, {"state": "the path's start", "is": "a minimum", "energy_eV": 0.0, "lengths_Å": {"Cl146–H145": 3.74, "Si12–H145": 1.49, "Si12–Cl146": 3.73, "Si11–Cl146": 2.08}}, {"state": "the path's end", "is": "no minimum, but the point to which the atoms were dragged", "energy_eV": 2.33, "lengths_Å": {"Cl146–H145": 1.66, "Si12–H145": 1.98, "Si12–Cl146": 3.12, "Si11–Cl146": 2.18}}, {"state": "the surface after the step", "is": "a minimum", "bonded_neighbours_Å": {"Si11": "Si12 2.31, Si27 2.39, Si23 2.40", "Si12": "Si11 2.31, Si24 2.32, Si28 2.33"}, "loewdin_charges_e": {"Si11": -0.13, "Si12": 0.22, "mean of all atoms": 0.04}, "moments_muB": {"cell": 1.0, "Si8": 0.55}, "gap_eV": {"r²SCAN+rVV10": 0.59, "HSE06-D3(BJ)": 0.95}, "band_edges_from_the_vacuum_eV": {"r²SCAN+rVV10": {"highest_filled": -5.33, "lowest_empty": -4.73}, "HSE06-D3(BJ)": {"highest_filled": -5.48, "lowest_empty": -4.53}}, "dipole_e_Å": -0.34}, {"state": "the leaving gas", "is": "a molecule of HCl", "lengths_Å": {"Cl146–H145": 1.28}, "stiff_vibrations_per_cm": [2970], "bonded_neighbours_Å": {"H145": "Cl146 1.28", "Cl146": "H145 1.28"}, "loewdin_charges_e": {"H145": 0.28, "Cl146": -0.19, "mean of all atoms": 0.05}, "homo_lumo_gap_eV": {"r²SCAN+rVV10": 7.77, "HSE06-D3(BJ)": 8.29}}]}, "structures": {"about": "Positions in Å of the reacting groups and the atoms that hold them, with the vacuum along +z. The slab is periodic in its plane, so two bonded atoms may be printed a cell apart. The minima and saddles are r²SCAN+rVV10's.", "the path's start": "Si11 8.42 7.63 14.96; Si12 10.82 7.70 15.00; Si23 7.83 5.68 13.74; Si24 11.40 5.78 13.76; Si27 7.78 9.56 13.75; Si28 11.40 9.66 13.81; H145 11.31 7.67 16.41; Cl146 7.59 7.65 16.87", "the surface after the step": "Si11 8.27 7.62 15.20; Si12 10.49 7.72 14.54; Si23 7.84 5.74 13.78; Si24 11.41 5.74 13.75; Si27 7.78 9.49 13.81; Si28 11.42 9.73 13.82"}, "run_times": ["relaxations with the learned potential PET-MAD and D3(BJ) (146 atoms): 98 s on 8 vCPUs (AMD EPYC).", "r²SCAN+rVV10 relaxation in our DFT code, with the learned potential PET-MAD choosing the steps, 7 runs (144 to 146 atoms): 201 to 826 s each on 16 vCPUs (AMD EPYC, Intel Xeon).", "r²SCAN+rVV10 single point in our DFT code, with a search for lower electronic states, 9 runs (144 to 146 atoms): 111 to 353 s each on 16 vCPUs (AMD EPYC, Intel Xeon).", "search for the step's paths with the learned potential PET-MAD and D3(BJ) (146 atoms): 2,925 s on 16 vCPUs (AMD EPYC).", "r²SCAN+rVV10 search for saddles and their ends in our DFT code, with the learned potential PET-MAD choosing the steps (146 atoms): 29,349 s on 16 vCPUs (Intel Xeon).", "r²SCAN+rVV10 relaxation of a molecule in our DFT code, with the learned potential PET-MAD choosing the steps (2 atoms): 17 s on 8 vCPUs (AMD EPYC).", "r²SCAN+rVV10 single point of a molecule in our DFT code, with a search for lower electronic states (2 atoms): 18 s on 8 vCPUs (AMD EPYC).", "rev-vdW-DF2 single point of a molecule in our DFT code, with a search for lower electronic states (2 atoms): 17 s on 8 vCPUs (AMD EPYC).", "RPBE single point of a molecule in our DFT code, with a search for lower electronic states (2 atoms): 11 s on 8 vCPUs (AMD EPYC).", "HSE06-D3(BJ) single point of a molecule in our DFT code, with a search for lower electronic states (2 atoms): 16 s on 8 vCPUs (AMD EPYC).", "rev-vdW-DF2 single point in our DFT code, with a search for lower electronic states, 2 runs (144 to 146 atoms): 116 to 133 s each on 16 vCPUs (AMD EPYC).", "RPBE single point in our DFT code, with a search for lower electronic states, 2 runs (144 to 146 atoms): 84 to 114 s each on 16 vCPUs (AMD EPYC).", "HSE06-D3(BJ) single point in our DFT code, with a search for lower electronic states, 2 runs (144 to 146 atoms): 19 to 20 s each on one H200.", "r²SCAN+rVV10 force constants by finite differences in our DFT code, 2 runs (144 to 146 atoms): 1,378 to 1,500 s each on 16 vCPUs (AMD EPYC, Intel Xeon).", "r²SCAN+rVV10 force constants by finite differences in our DFT code (2 atoms): 20 s on 8 vCPUs (AMD EPYC)."]}